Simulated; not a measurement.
{"formula": "Zr3Ru2Ir", "space_group": "P4/mmm", "property": "Mössbauer parameters", "of": {"nucleus": "193Ir"}, "method": {"name": "r²SCAN", "program": "dft", "known_error": "These runs use's own PAW data, which differ from the ground state's."}, "notes": ["Spin–orbit coupling is left out, which can move the gradients at and beside Ir. In our tests it moved some heavy elements' by next to nothing, and Bi's in Bi₂Se₃ by over half."], "structure": {"cell": {"a": 3.29, "c": 9.685}, "sites": [["Zr", "1a", 0, 0, 0], ["Zr", "2g", 0, 0, 0.3327], ["Ru", "2h", 0.5, 0.5, 0.1674], ["Ir", "1d", 0.5, 0.5, 0.5]], "relaxed_in": "r²SCAN", "starting_structure": "a calculated one from the Alexandria database"}, "values": {"sites": {"Ir": {"isomer_shift_mm_per_s": 1.66, "quadrupole_splitting_mm_per_s": -1.25, "Vzz_1e21_V_per_m2": -8.09, "asymmetry": 0, "Vzz_axis": "along c"}}}, "ground_state": {"method": "r²SCAN", "program": "dft", "energy_above_hull_meV_per_atom": 37, "magnetic_order": "none"}, "notes_on_the_results": {"notes": ["The parameters are for atoms at rest. Velocities are for the γ ray of 73 keV. The splitting has the sign of eQVzz, for the ground level's tabulated quadrupole moment Q of +751 mb (Stone, IAEA, INDC(NDS)-0833, 2021).", "By Löwdin's projections in the DFT code, Ir's d orbitals hold 8.03 electrons, and dxy + dx²−y² − (dxz + dyz)/2 − dz² is +0.08, with z along the axis of Vzz. These counts move charge from anions to cations, so they compare only between sites with like neighbours, and to about 0.03 electron. A positive imbalance makes Vzz more positive, but uneven p orbitals, which aren't counted, often outweigh it.", "The isomer shift is against Ir metal, from the density at the nucleus by a straight line that is fitted to the measured shifts of 7 sites. So few sites make the known error itself unsure, and five of them are complex ions, which we calculated in salts of our own choice."]}, "run_times": {"this_property": ["r²SCAN single point with electric field gradients (6 atoms, 3,888 k-points): 58 s on 4 vCPUs (Intel Xeon).", "r²SCAN single point with electric field gradients on a coarser k-mesh as a check (6 atoms, 1,800 k-points): 40 s on 4 vCPUs (Intel Xeon).", "r²SCAN single point (6 atoms, 864 k-points): 15 s on 4 vCPUs (AMD EPYC).", "Together these used 7.5 vCPU-minutes."]}}